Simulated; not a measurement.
{"material": "amorphous GeO₂", "defect": "O vacancy", "method": "These results are calculated by density functional theory, in the hybrid HSE06 unless a key names another functional. The film is modelled by 6 periodic cells, with no surface, which were chosen from 11 for a low energy and a wide gap. First the learned potential PET-MAD-S 1.6 quenched them from the melt at about 60 K/ps, with springs to keep hot anions from pairing. r²SCAN then aged each by keeping whichever of over 100 local disturbances lowered it, and r²SCAN+rVV10 relaxed it to zero stress. Plain r²SCAN then relaxed its atoms once more. Each site is a random O atom of a cell. The film only relaxes about the defect, and isn't melted or annealed with it. The search can move the defect by a bond or more, and to another place at each charge. Our plane-wave PAW DFT code relaxed each charge at fixed volume and spin, first in r²SCAN (500 eV) from distorted starts and from the neighbouring charges' structures, and then in HSE06 (450 eV) from the best of those, at the k-point (¼, ¼, ¼), with Γ too for the band edges. Spin–orbit coupling and zero-point motion are left out. Charged cells have Kumagai and Oba's correction, and vertical levels that of Gake et al., both in our own code, with the film's dielectric constants from perturbation theory in r²SCAN, at Γ in one to three of its cells.", "known_error": "In our tests, mostly on vacancies, H and main-group guests in oxides and nitrides, a site's thermodynamic level in HSE06 moved by 0.05 eV in VASP at the same structures (root mean square), by 0.2 in a cell four times as large, and by 0.2 with 60% more starts, which moved a mean of six sites by 0.1. Most hardly moved, and a few by 1 eV or more. Those starts moved HSE06's vertical levels by 0.4 eV, and formation energies in both HSE06 and r²SCAN by 0.2, apart from two sites in Si₃N₄. Where we compared them, HSE06's gaps of such cells lay from about 1.5 eV under measured ones (SiO₂ and AlN) to about 1 over (Nb₂O₅), so whether a level near an edge is in a real film's gap isn't settled.", "check_against_measurements": "In HSE06, eleven vertical levels in amorphous oxides were 0.9 eV from measured absorption, photoemission and detrapping energies (root mean square), which misses our bar of 0.6, though an absorption also has the attraction that these leave out. The error in a change was 1.2 eV, against 2.1 for predicting none. HSE06's thermodynamic levels in two silicate glasses failed against redox potentials in melts: under 80% of pairs were in order, and changes were worse than predicting none. A melt compensates each charge and these cells don't, and the errors follow the defect's charge, by about 1 eV for each unit.", "definitions": "A level is the Fermi level at which two relaxed charges are equal in energy, whatever barrier lies between them. A vertical level keeps the atoms of its first charge, and has no attraction between electron and hole. Each method's edges are its own highest filled and lowest empty levels of the same cell with nothing added. They can be tail states, and they and the film's own traps can lie on the miscoordinated atoms that a fast quench leaves. U is the level at which a charge gains an electron less that at which it loses one. It is given only at sites where every carrier is on or beside the defect, so its mean needn't be the difference of the mean levels. A carrier counts as spread if under about half of it lies in a sphere of 15 atoms' volume. So small a cell can't hold a shallow, hydrogen-like state. A state with no unpaired electron is spin-restricted. Each method has its own state of each charge, which is the lowest that it found, except that one with a spread carrier has to be 0.7 eV lower to count, and one with a carrier trapped elsewhere 0.5 eV. Charges that weren't tried can be lower, as the film itself can trap further carriers. A bond is any contact within 0.45 Å of the covalent radii's sum that no third atom bridges at over 80°. Formation energies have the Fermi level at the method's own valence edge, and exchange atoms with O₂ molecules. They leave out what the glass itself gained, where undoing the defect shows a gain. That as first relaxed is of the vacancy where it was made, with no search. An atom's spin or share is that in its Voronoi cell.", "charges_tried": ["+2", "+1", "0", "−1", "−2"], "site": "3 of 6", "place_angstrom": [3.98, 1.7, 9.82], "bonds_of_the_O_that_was_there_in_r2scan": "Ge at 1.73, Ge at 1.74 Å", "the_host_cells_atoms_by_number_of_bonds_in_r2scan": {"Ge": {"4": 36}, "O": {"2": 72}}, "structure_before_relaxing_made_from_the_r2scan_host": {"lattice_angstrom": [[11.871, 0.337, -0.143], [0.337, 11.503, -0.163], [-0.143, -0.163, 11.832]], "positions_angstrom": {"Ge1": [6.49, 5.72, 2.57], "Ge2": [10.63, 5.95, 10.09], "Ge3": [8.64, 4.11, 6.23], "Ge4": [8.66, 0.97, 2.35], "Ge5": [1.53, 6.76, 9.7], "Ge6": [4.38, 7.47, 6.93], "Ge7": [0.75, 2.35, 8.6], "Ge8": [7.07, 1.89, 9.2], "Ge9": [2.0, 2.02, 1.75], "Ge10": [11.28, 3.76, 1.53], "Ge11": [10.43, 9.79, 6.23], "Ge12": [10.94, 9.11, 3.03], "Ge13": [4.74, 0.14, 9.96], "Ge14": [5.95, 2.52, 6.36], "Ge15": [2.96, 2.74, 10.77], "Ge16": [10.2, 1.43, 7.1], "Ge17": [7.87, 9.61, 2.32], "Ge18": [10.35, 2.69, 4.35], "Ge19": [2.46, -0.08, 8.07], "Ge20": [8.98, 5.79, 0.71], "Ge21": [9.36, 3.16, 10.89], "Ge22": [9.09, 7.11, 7.65], "Ge23": [11.99, 11.28, 1.02], "Ge24": [6.32, 7.17, 9.45], "Ge25": [1.17, 9.81, 10.39], "Ge26": [5.7, 9.36, 11.66], "Ge27": [5.48, 4.32, 10.56], "Ge28": [6.53, 2.87, 1.51], "Ge29": [1.08, 4.96, 7.02], "Ge30": [4.41, 2.28, 3.77], "Ge31": [5.75, 7.99, 4.33], "Ge32": [1.73, 9.08, 6.42], "Ge33": [0.99, 6.77, 4.46], "Ge34": [3.48, 6.62, 2.73], "Ge35": [3.84, 4.47, 5.81], "Ge36": [3.2, 8.12, 0.17], "O37": [11.49, 7.48, 3.33], "O38": [11.06, 1.67, 5.58], "O39": [2.1, 1.61, 7.77], "O40": [6.76, 9.13, 3.55], "O41": [5.52, 8.43, 6.01], "O42": [2.46, 7.19, 1.43], "O43": [9.08, 2.77, 7.31], "O44": [4.82, 8.44, 0.72], "O45": [2.28, 10.72, 6.39], "O46": [10.09, 0.27, 1.73], "O47": [4.38, 3.99, 4.21], "O48": [9.88, 4.24, 5.01], "O49": [7.93, 7.46, 8.9], "O50": [0.08, 3.75, 7.76], "O51": [7.67, 6.58, 1.54], "O52": [3.05, 7.05, 10.5], "O53": [8.33, 4.36, -0.11], "O54": [6.54, 6.42, 4.16], "O55": [0.44, 5.8, 10.69], "O56": [4.79, 3.66, 7.03], "O57": [0.74, 8.33, 9.57], "O58": [7.11, 3.57, 5.57], "O59": [8.68, 1.9, 9.9], "O60": [10.59, 2.71, 0.29], "O61": [4.82, 10.84, 11.33], "O62": [4.43, 10.92, 8.32], "O63": [7.86, 1.84, 1.06], "O64": [2.23, 5.81, 3.68], "O65": [4.19, 7.98, 3.56], "O66": [1.06, 0.57, 1.58], "O67": [0.29, 6.03, 5.89], "O68": [5.19, 6.67, 8.23], "O69": [9.32, 8.48, 6.59], "O70": [6.66, 1.46, 7.54], "O71": [6.44, 0.49, 10.02], "O72": [2.78, 1.84, 3.31], "O73": [0.3, 9.51, 2.17], "O74": [10.33, 5.21, 1.71], "O75": [7.35, 9.62, 0.65], "O76": [1.84, 11.0, 9.33], "O77": [2.95, 8.32, 7.47], "O78": [11.46, 2.91, 3.05], "O79": [10.56, 6.72, 8.52], "O80": [6.13, 5.95, 10.69], "O81": [3.72, 4.3, 10.41], "O82": [9.85, 11.31, 6.92], "O83": [1.92, 5.91, 8.23], "O84": [11.67, 10.81, 11.13], "O85": [1.7, 8.34, 4.85], "O86": [10.59, 10.02, 4.5], "O87": [3.21, 2.17, 0.51], "O88": [3.9, 6.21, 5.83], "O89": [6.46, 3.53, 9.34], "O90": [1.13, 3.53, 1.41], "O91": [9.57, 6.65, 11.31], "O92": [7.99, 11.25, 2.85], "O93": [11.98, 9.39, 6.93], "O94": [5.69, 3.48, 0.15], "O95": [11.3, 1.53, 8.46], "O96": [8.88, 1.99, 3.73], "O97": [5.07, 1.51, 5.2], "O98": [4.82, 5.72, 2.0], "O99": [5.89, 8.75, 10.04], "O100": [9.41, 8.8, 2.23], "O101": [2.19, 4.01, 6.08], "O102": [1.3, 2.78, 10.2], "O103": [5.44, 1.89, 2.43], "O104": [2.25, 9.48, 11.74], "O105": [10.28, 4.25, 9.87], "O106": [7.13, 4.12, 2.59], "O107": [8.41, 5.7, 6.88]}}, "gap_in_hse06_ev": 5.15, "gap_in_r2scan_ev": 3.84, "levels": [{"charges": "+2/+1", "above_valence_edge_in_hse06_ev": 3.82, "below_conduction_edge_in_hse06_ev": 1.33, "above_valence_edge_in_r2scan_ev": 2.81}, {"charges": "+1/0", "above_valence_edge_in_hse06_ev": 2.54, "below_conduction_edge_in_hse06_ev": 2.61, "above_valence_edge_in_r2scan_ev": 1.64}, {"charges": "0/−1", "above_valence_edge_in_hse06_ev": 6.37, "below_conduction_edge_in_hse06_ev": -1.22, "notes_on_hse06": ["Here it lies above the conduction edge, so charge −1 is at best metastable."]}, {"charges": "−1/−2", "above_valence_edge_in_hse06_ev": 5.08, "below_conduction_edge_in_hse06_ev": 0.07, "notes_on_hse06": ["Here neither charge is the lowest anywhere in the gap."]}, {"charges": "+2/0", "above_valence_edge_in_hse06_ev": 3.18, "below_conduction_edge_in_hse06_ev": 1.97, "above_valence_edge_in_r2scan_ev": 2.22}, {"charges": "0/−2", "above_valence_edge_in_hse06_ev": 5.72, "below_conduction_edge_in_hse06_ev": -0.57, "above_valence_edge_in_r2scan_ev": 4.69, "notes_on_hse06": ["Here it lies above the conduction edge, so charge −2 is at best metastable."]}], "vertical_levels": [{"from_charge": "+1", "to_charge": "+2", "above_valence_edge_in_hse06_ev": 0.89, "below_conduction_edge_in_hse06_ev": 4.26}, {"from_charge": "+1", "to_charge": "0", "above_valence_edge_in_hse06_ev": 4.71, "below_conduction_edge_in_hse06_ev": 0.44}, {"from_charge": "0", "to_charge": "+1", "above_valence_edge_in_hse06_ev": 0.07, "below_conduction_edge_in_hse06_ev": 5.08}, {"from_charge": "−1", "to_charge": "0", "above_valence_edge_in_hse06_ev": 3.15, "below_conduction_edge_in_hse06_ev": 2.0}, {"from_charge": "−1", "to_charge": "−2", "above_valence_edge_in_hse06_ev": 6.29, "below_conduction_edge_in_hse06_ev": -1.14, "notes_on_hse06": ["Here it lies within the conduction band."]}, {"from_charge": "−2", "to_charge": "−1", "above_valence_edge_in_hse06_ev": 3.88, "below_conduction_edge_in_hse06_ev": 1.27}], "u_by_charge_in_hse06_ev": {"+1": -1.29, "0": 3.83, "−1": -1.29}, "neutral_formation_energy_as_first_relaxed_in_hse06_ev": 2.56, "neutral_formation_energy_as_first_relaxed_in_r2scan_ev": 2.68, "states_in_hse06": [{"charge": "+2", "unpaired_electrons": 0, "lowest_of_the_charges_tried_at_fermi_levels": "below 3.18 eV", "formation_energy_in_hse06_ev": -3.8, "formation_energy_in_r2scan_ev": -1.77, "correction_included_in_hse06_ev": 0.64, "O_atoms_that_moved_over_1.2_angstrom_and_may_have_moved_the_defect": 3, "unpaired_electrons_tried_in_either_method": [0], "starts": {"HSE06": 1, "r²SCAN": 14}, "largest_force_ev_per_angstrom": 0.023, "relaxed_positions_of_atoms_that_moved_over_0.15_angstrom": {"Ge1": [6.47, 6.01, 2.49], "Ge3": [8.93, 4.06, 6.0], "Ge4": [8.86, 1.09, 1.89], "Ge5": [1.7, 6.57, 9.83], "Ge7": [-0.13, 2.96, 8.98], "Ge9": [1.34, 1.63, 2.79], "Ge10": [10.88, 3.55, 1.59], "Ge11": [10.3, 9.81, 6.6], "Ge12": [10.76, 9.13, 3.4], "Ge13": [4.55, 0.14, 10.34], "Ge14": [6.21, 2.48, 6.14], "Ge15": [2.77, 2.55, 9.78], "Ge16": [9.91, 1.38, 7.3], "Ge17": [7.93, 10.01, 2.65], "Ge18": [10.78, 2.3, 4.46], "Ge19": [2.37, -0.03, 8.31], "Ge21": [9.21, 3.11, 10.78], "Ge22": [9.03, 6.95, 7.56], "Ge23": [11.83, 11.09, 1.03], "Ge25": [1.36, 9.62, 10.38], "Ge26": [6.1, 9.27, 11.77], "Ge27": [5.37, 4.24, 10.41], "Ge28": [6.46, 3.08, 1.43], "Ge29": [1.23, 5.05, 7.03], "Ge31": [5.87, 8.34, 4.42], "Ge32": [1.62, 9.26, 6.45], "Ge33": [0.99, 6.98, 4.53], "Ge34": [3.52, 6.99, 2.87], "Ge36": [3.5, 8.1, 0.16], "O38": [10.16, 1.16, 5.57], "O39": [2.51, 1.72, 8.24], "O40": [6.7, 9.74, 3.83], "O41": [5.66, 8.5, 6.14], "O42": [2.59, 7.72, 1.59], "O43": [9.19, 3.0, 7.39], "O44": [5.16, 8.26, 0.65], "O45": [2.22, 10.91, 6.57], "O46": [9.87, 0.16, 0.88], "O47": [4.27, 3.9, 4.14], "O48": [10.29, 3.9, 4.88], "O49": [7.72, 6.58, 8.61], "O50": [-0.03, 3.99, 7.6], "O51": [7.61, 6.71, 1.31], "O52": [3.09, 6.63, 10.86], "O53": [8.3, 4.46, -0.36], "O54": [6.75, 6.87, 3.97], "O56": [5.11, 3.66, 6.83], "O57": [1.03, 8.14, 9.53], "O58": [7.48, 3.37, 5.3], "O59": [8.63, 1.85, 9.76], "O60": [10.57, 2.75, 0.08], "O61": [5.14, 10.69, 11.56], "O62": [4.27, 10.89, 8.72], "O63": [7.88, 2.14, 0.94], "O64": [2.3, 6.12, 3.77], "O65": [4.26, 8.29, 3.75], "O66": [0.82, 0.5, 1.58], "O67": [0.49, 6.23, 6.01], "O68": [4.91, 7.2, 8.52], "O69": [9.12, 8.56, 6.96], "O70": [6.88, 1.46, 7.4], "O71": [6.14, 0.78, 10.06], "O72": [3.0, 1.48, 3.13], "O73": [-0.05, 9.85, 2.65], "O74": [10.09, 5.08, 1.74], "O75": [7.49, 9.99, 0.98], "O76": [1.51, 10.98, 9.34], "O77": [2.86, 8.32, 7.23], "O78": [12.42, 1.84, 4.21], "O80": [5.89, 5.87, 10.65], "O81": [3.78, 3.96, 9.74], "O82": [9.71, 11.25, 7.45], "O83": [2.09, 5.75, 8.36], "O84": [11.93, 10.09, 11.38], "O85": [1.46, 8.66, 4.83], "O86": [10.33, 9.96, 4.87], "O87": [3.56, 1.54, -0.96], "O88": [4.21, 6.19, 5.87], "O90": [0.66, 3.19, 2.22], "O92": [8.47, 11.67, 2.98], "O93": [11.94, 9.51, 7.1], "O94": [5.49, 3.59, 0.11], "O95": [11.27, 1.7, 8.37], "O96": [10.05, 2.28, 2.73], "O97": [5.28, 1.47, 5.06], "O98": [4.76, 5.95, 2.17], "O99": [6.73, 8.6, 10.29], "O100": [9.23, 8.87, 2.62], "O101": [2.35, 4.04, 6.17], "O102": [1.13, 3.01, 10.17], "O104": [2.83, 9.43, 11.29], "O105": [10.37, 4.17, 9.77], "O106": [7.06, 4.36, 2.45], "O107": [8.88, 5.76, 6.29]}}, {"charge": "+1", "unpaired_electrons": 1, "carriers": "on or beside the defect", "formation_energy_in_hse06_ev": 0.03, "formation_energy_in_r2scan_ev": 1.05, "correction_included_in_hse06_ev": 0.19, "O_atoms_that_moved_over_1.2_angstrom_and_may_have_moved_the_defect": 3, "atoms_with_most_spin": [{"atom": "Ge10", "spin": 0.52, "from_where_the_vacancy_was_made_angstrom": 5.6, "bonds": "O at 1.75, O at 1.82, O at 1.83 Å"}, {"atom": "O74", "spin": 0.15, "from_where_the_vacancy_was_made_angstrom": 7.4, "bonds": "Ge at 1.75, Ge at 1.82 Å"}], "unpaired_electrons_tried_in_either_method": [1], "starts": {"HSE06": 1, "r²SCAN": 19}, "largest_force_ev_per_angstrom": 0.013, "relaxed_positions_of_atoms_that_moved_over_0.15_angstrom": {"Ge1": [6.5, 5.94, 2.49], "Ge3": [8.89, 3.98, 6.07], "Ge4": [8.93, 1.04, 2.08], "Ge5": [1.64, 6.61, 9.78], "Ge7": [-0.25, 3.02, 9.12], "Ge9": [1.39, 1.72, 2.66], "Ge10": [11.59, 4.16, 0.74], "Ge11": [10.33, 9.82, 6.52], "Ge12": [10.77, 9.14, 3.36], "Ge13": [4.5, 0.2, 10.44], "Ge14": [6.16, 2.41, 6.16], "Ge15": [2.74, 2.57, 9.81], "Ge16": [10.05, 1.35, 7.36], "Ge17": [7.87, 9.9, 2.53], "Ge18": [10.85, 2.33, 4.47], "Ge19": [2.41, -0.03, 8.34], "Ge21": [8.93, 2.73, 11.34], "Ge22": [9.06, 6.96, 7.53], "Ge23": [11.82, 11.11, 1.01], "Ge25": [1.34, 9.65, 10.39], "Ge26": [5.99, 9.25, 11.73], "Ge27": [5.39, 4.25, 10.39], "Ge28": [6.49, 3.07, 1.42], "Ge30": [4.48, 2.12, 3.64], "Ge31": [5.82, 8.25, 4.36], "Ge32": [1.67, 9.22, 6.47], "Ge33": [0.99, 6.94, 4.54], "Ge34": [3.5, 6.86, 2.83], "Ge36": [3.43, 8.06, 0.14], "O37": [11.41, 7.52, 3.48], "O38": [10.66, 1.18, 5.74], "O39": [2.55, 1.72, 8.27], "O40": [6.63, 9.63, 3.69], "O42": [2.55, 7.53, 1.53], "O43": [9.13, 2.87, 7.42], "O44": [5.09, 8.24, 0.66], "O45": [2.31, 10.85, 6.61], "O46": [9.82, 0.11, 0.94], "O47": [4.21, 3.8, 4.09], "O48": [10.25, 3.89, 4.98], "O49": [7.81, 6.77, 8.71], "O50": [-0.07, 3.88, 7.62], "O51": [7.65, 6.65, 1.36], "O52": [3.09, 6.68, 10.74], "O54": [6.72, 6.79, 3.99], "O56": [5.03, 3.59, 6.79], "O57": [1.07, 8.22, 9.45], "O58": [7.44, 3.3, 5.35], "O59": [8.55, 1.82, 9.92], "O61": [5.14, 10.75, 11.66], "O62": [4.28, 10.89, 8.82], "O63": [7.99, 2.12, 0.93], "O64": [2.25, 6.03, 3.74], "O65": [4.22, 8.19, 3.69], "O66": [0.83, 0.48, 1.57], "O67": [0.46, 6.16, 6.0], "O68": [4.97, 6.87, 8.35], "O69": [9.18, 8.52, 6.79], "O71": [6.05, 0.93, 10.16], "O72": [3.04, 1.37, 3.04], "O73": [-0.01, 9.77, 2.57], "O74": [10.29, 5.11, 1.58], "O75": [7.52, 9.73, 0.85], "O76": [1.53, 11.01, 9.35], "O77": [2.89, 8.24, 7.26], "O78": [12.51, 2.17, 4.09], "O80": [5.91, 5.89, 10.66], "O81": [3.78, 3.96, 9.78], "O82": [9.74, 11.24, 7.41], "O83": [2.0, 5.7, 8.35], "O84": [11.87, 10.16, 11.32], "O85": [1.53, 8.59, 4.85], "O86": [10.38, 10.04, 4.8], "O87": [3.46, 1.55, -0.89], "O88": [4.14, 6.11, 5.75], "O90": [1.02, 3.27, 1.92], "O92": [8.23, 11.58, 2.88], "O93": [11.96, 9.51, 7.06], "O94": [5.54, 3.56, 0.08], "O95": [11.23, 1.71, 8.6], "O96": [9.95, 2.06, 3.0], "O97": [5.28, 1.4, 5.03], "O98": [4.78, 5.87, 2.15], "O99": [6.39, 8.68, 10.14], "O100": [9.24, 8.84, 2.62], "O102": [1.12, 3.09, 10.2], "O103": [5.59, 1.91, 2.31], "O104": [2.76, 9.44, 11.38], "O106": [7.07, 4.28, 2.51], "O107": [8.75, 5.68, 6.39]}}, {"charge": "0", "unpaired_electrons": 0, "carriers": "on or beside the defect", "lowest_of_the_charges_tried_at_fermi_levels": "above 3.18 eV", "formation_energy_in_hse06_ev": 2.56, "formation_energy_in_r2scan_ev": 2.68, "shortest_new_or_shortened_unbridged_contacts_between_the_films_cations": ["Ge13–Ge15 at 2.46 Å"], "other_minima": [{"uncorrected_energy_over_this_in_hse06_ev": 0.87, "unpaired_electrons": 0}], "unpaired_electrons_tried_in_either_method": [0, 2], "starts": {"HSE06": 2, "r²SCAN": 33}, "largest_force_ev_per_angstrom": 0.034, "relaxed_positions_of_atoms_that_moved_over_0.15_angstrom": {"Ge13": [4.47, 0.49, 10.15], "Ge15": [3.07, 2.43, 10.69], "O62": [4.41, 11.21, 8.44], "O71": [6.18, 0.85, 10.17], "O81": [3.8, 3.96, 10.16], "O89": [6.57, 3.62, 9.3], "O102": [1.36, 2.62, 10.26]}}, {"charge": "−1", "unpaired_electrons": 1, "carriers": "on or beside the defect", "formation_energy_in_hse06_ev": 8.93, "correction_included_in_hse06_ev": 0.33, "atoms_with_most_spin": [{"atom": "Ge13", "spin": 0.46, "from_where_the_vacancy_was_made_angstrom": 1.3, "bonds": "O at 1.79, O at 1.79, O at 1.85 Å"}, {"atom": "O62", "spin": 0.16, "from_where_the_vacancy_was_made_angstrom": 2.1, "bonds": "Ge at 1.73, Ge at 1.85 Å"}, {"atom": "O87", "spin": 0.13, "from_where_the_vacancy_was_made_angstrom": 2.4, "bonds": "Ge at 1.74, Ge at 2.03 Å"}], "other_minima": [{"uncorrected_energy_over_this_in_hse06_ev": -0.62, "unpaired_electrons": 1, "carriers": "some spread over the cell"}], "unpaired_electrons_tried_in_either_method": [1], "starts": {"HSE06": 4, "r²SCAN": 22}, "largest_force_ev_per_angstrom": 0.04, "relaxed_positions_of_atoms_that_moved_over_0.15_angstrom": {"Ge7": [0.71, 2.48, 8.74], "Ge9": [2.15, 1.82, 1.61], "Ge10": [11.34, 3.62, 1.52], "Ge13": [4.34, 0.66, 10.51], "Ge15": [2.6, 3.75, 11.28], "Ge19": [2.42, 0.03, 8.22], "Ge27": [5.52, 4.31, 10.42], "Ge30": [4.48, 2.17, 3.69], "O39": [2.05, 1.69, 7.91], "O45": [2.48, 10.76, 6.5], "O47": [4.32, 3.86, 4.17], "O56": [4.72, 3.47, 6.96], "O61": [4.91, 10.92, 11.62], "O62": [4.33, 11.31, 8.75], "O71": [6.09, 1.05, 10.35], "O72": [2.92, 1.58, 3.18], "O74": [10.45, 5.13, 1.66], "O75": [7.37, 9.41, 0.59], "O76": [1.59, 10.94, 9.24], "O78": [11.31, 2.73, 3.02], "O81": [3.95, 3.82, 9.93], "O84": [11.6, 10.64, 11.17], "O87": [3.18, 2.09, 0.23], "O88": [4.01, 6.1, 5.8], "O89": [6.71, 3.68, 9.29], "O90": [1.2, 3.33, 1.55], "O92": [7.85, 11.25, 2.63], "O94": [5.74, 3.75, 0.18], "O96": [8.82, 1.81, 3.83], "O97": [5.24, 1.41, 5.1], "O102": [1.2, 2.98, 10.28], "O104": [2.3, 9.46, 11.6]}}, {"charge": "−2", "unpaired_electrons": 0, "carriers": "on or beside the defect", "formation_energy_in_hse06_ev": 14.01, "formation_energy_in_r2scan_ev": 12.06, "correction_included_in_hse06_ev": 1.23, "unpaired_electrons_tried_in_either_method": [0], "starts": {"HSE06": 2, "r²SCAN": 20}, "largest_force_ev_per_angstrom": 0.017, "relaxed_positions_of_atoms_that_moved_over_0.15_angstrom": {"Ge7": [0.81, 2.46, 8.75], "Ge13": [4.49, 0.66, 10.36], "Ge15": [2.46, 3.79, 11.43], "Ge17": [7.85, 9.5, 2.19], "Ge18": [10.11, 2.5, 4.32], "Ge19": [2.51, -0.01, 8.21], "Ge27": [5.44, 4.2, 10.45], "O39": [2.16, 1.69, 7.95], "O46": [9.92, 0.05, 1.69], "O48": [9.74, 4.13, 4.81], "O60": [10.77, 2.83, 0.03], "O61": [4.96, 10.87, 11.54], "O62": [4.42, 11.11, 8.59], "O63": [7.97, 1.95, 1.16], "O66": [0.93, 0.54, 1.76], "O69": [9.29, 8.63, 6.64], "O71": [6.36, 0.55, 10.15], "O72": [2.85, 1.62, 3.37], "O75": [7.39, 9.24, 0.54], "O76": [1.65, 10.98, 9.24], "O78": [10.7, 2.49, 2.72], "O79": [10.52, 6.87, 8.52], "O81": [3.8, 3.99, 10.06], "O87": [2.99, 2.26, 0.5], "O90": [1.0, 3.39, 2.0], "O92": [7.72, 11.18, 2.49], "O94": [5.71, 3.62, 0.21], "O96": [8.69, 1.52, 4.02], "O97": [5.23, 1.45, 5.16], "O102": [1.15, 2.99, 10.32], "O105": [10.08, 4.39, 9.69], "O107": [8.61, 5.83, 6.64]}}]}